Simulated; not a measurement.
{"formula": "Ca2Zr7O16", "space_group": "R-3", "property": "surface energy and band edges", "of": {"face": "(0 0 0 1)", "termination": "3 O, with 3 Zr at 0.59 Å beneath it as cut"}, "method": {"name": "r²SCAN on a slab, with HSE06 for the band edges that are marked so", "program": "dft", "known_error": "In our tests on ten faces, ionisation energies were on average 0.4 eV off in HSE06 and 0.8 in r²SCAN, and up to 1.1 and 1.7 too low (MgO), and seven faces' affinities 0.3 and 0.4 eV off on average, and up to 0.9 and 1.2; the surface energy is untested."}, "notes": ["The band edges are the crystal's own, and leave out the face's states in the gap.", "The cut breaks 17.1 Zr–O (2.22 Å) bonds per nm², for the two new faces together.", "The slab is bare and stoichiometric. A learned potential (PET-OMat) chose its cut and starting positions, from which r²SCAN relaxed it, with its middle held. A reconstruction may have been missed.", "The remaining notes are on the crystal's structure and ground state.", "The gap in r²SCAN is typically 20 to 30% too narrow, by our tests."], "structure": {"cell": {"a": 6.368, "c": 26.512}, "sites": [["Ca", "6c", 0, 0, 0.3331], ["Zr", "3a", 0, 0, 0], ["Zr", "18f", 0.001, 0.3734, 0.8862], ["O", "6c", 0, 0, 0.2386], ["O", "6c", 0, 0, 0.425], ["O", "18f", 0.0086, 0.2903, 0.9599], ["O", "18f", 0.0142, 0.2906, 0.1361]], "relaxed_in": "r²SCAN", "starting_structure": "a guess, made by putting other elements into another crystal's structure, and relaxing or resizing it with learned potentials", "slab": {"atoms": 75, "thickness_A": 26.5, "surface_cell": {"a": 6.37, "b": 6.37, "gamma": 120.0}}}, "values": {"surface_energy_J_per_m2": 1.23, "ionisation_energy_eV": 6.57, "electron_affinity_eV": 2.15, "ionisation_energy_hse06_eV": 7.22, "electron_affinity_hse06_eV": 1.73, "gap_at_face_eV": 4.23, "filled_surface_states_above_valence_top_eV": 0.2, "tensile_surface_stress_averaged_over_directions_N_per_m": 5.3, "outer_atoms_move_out_from_slab_middle_A": {"O": -0.01}}, "ground_state": {"method": "r²SCAN", "program": "dft", "energy_above_hull_meV_per_atom": 0, "magnetic_order": "none"}, "run_times": {"this_property": ["The learned potential PET-OMat, first guess at the structure, which DFT may not use (25 atoms): 8 s on 4 vCPUs (Intel Xeon).", "The learned potential PET-OMat, screening and relaxations of candidate slabs, 4 runs: from 64 s (at most 128 atoms, 1 face) to 7.4 min (at most 128 atoms, 13 faces) on 16 vCPUs, summing to 13 min.", "r²SCAN relaxation in a fixed cell, 8 runs (cell with vacuum): from 15 s (75 atoms, 9 k-points, 2 steps) to 84 s (150 atoms, 4 k-points, 6 steps) on 16 vCPUs (AMD EPYC), summing to 6.3 min.", "r²SCAN single point, 12 runs: from 11 s (50 atoms, 16 k-points, cell with vacuum) to 72 s (150 atoms, 6 k-points, cell with vacuum) on 16 vCPUs (AMD EPYC), summing to 6.4 min.", "r²SCAN single point, 3 runs: from 19 s (50 atoms, 4 k-points, cell with vacuum) to 28 s (25 atoms, 60 k-points) on 4 vCPUs (AMD EPYC), summing to 70 s.", "r²SCAN single point with band energies, 4 runs (cell with vacuum): from 28 s (75 atoms, 16 k-points, bands at 8 k-points) to 2.6 min (150 atoms, 6 k-points, bands at 14 k-points) on 16 vCPUs (AMD EPYC), summing to 6.4 min.", "r²SCAN single point with band energies (25 atoms, 25 k-points, bands at 1 k-point): 11 s on 4 vCPUs (AMD EPYC).", "HSE06 single point with band energies (25 atoms, 25 k-points, bands at 2 k-points): 26 s on 16 vCPUs (AMD EPYC).", "HSE06 single point, 4 runs (4 k-points, cell with vacuum): from 31 s (50 atoms) to 3.1 min (100 atoms) on 16 vCPUs (AMD EPYC), summing to 6.7 min.", "Together these used 10 vCPU-hours.", "These runs were for 4 cuts of its faces together."]}}